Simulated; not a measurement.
{"material": "amorphous Ti₈₃Bi₁₇ oxide", "nominal_atomic_percent": {"Bi": 5.83, "O": 65.69, "Ti": 28.47}, "how_its_cells_were_made": "The learned potential PET-MAD-S 1.6 cooled 6 melts of about 102 atoms (starting temperature 2900 to 3400 K) at 64 to 75 K/ps, with its pressure corrected to DFT's, to 45% of their starting temperature, and then to 300 K in a few ps. VASP, in r²SCAN+rVV10 without spin, then relaxed each glass's atoms and volume at 0 K. Springs kept the hot anions from pairing. So fast a quench leaves more disorder than a real glass has, and the composition may really crystallise or unmix.", "cell": "Number 6 of 6. One cell's values scatter about the glass's.", "atoms_in_the_cell": {"Bi": 6, "O": 67, "Ti": 29}, "structure": {"method": "A learned potential's quench, last relaxed in r²SCAN+rVV10 by our DFT code.", "cubic_cell_side_angstrom": 10.753, "positions_angstrom": {"Bi": [[7.89, 2.65, 4.04], [8.55, 3.6, 7.86], [2.25, 4.79, 7.09], [1.69, 3.85, 10.72], [1.05, 1.59, 5.43], [6.26, 9.76, 9.02]], "O": [[1.18, 7.76, 6.27], [5.43, 5.68, 1.74], [6.7, 3.65, 0.84], [5.87, 10.28, 0.81], [0.41, 9.56, 1.98], [10.1, 10.26, 9.83], [3.72, 4.49, 0.57], [9.66, 7.69, 0.53], [1.69, 0.72, 9.21], [10.43, 5.0, 0.2], [7.5, 2.51, 6.14], [10.56, 4.61, 8.07], [6.79, 7.79, 10.61], [5.86, 6.59, 4.8], [3.36, 3.54, 8.64], [3.4, 6.49, 7.81], [4.24, 4.95, 6.02], [4.04, 2.62, 2.9], [1.9, 6.42, 1.52], [6.08, 2.71, 8.35], [7.79, 0.69, 10.38], [4.18, 8.1, 5.7], [3.25, 5.18, 3.33], [9.88, 9.84, 6.92], [5.84, 4.15, 3.56], [8.33, 9.59, 1.94], [7.35, 8.43, 5.53], [2.79, 0.83, 4.25], [7.98, 5.98, 1.68], [9.5, 6.75, 6.14], [9.8, 8.92, 4.39], [8.96, 1.18, 2.27], [0.08, 6.91, 3.01], [6.29, 1.33, 2.71], [8.09, 8.46, 8.5], [1.52, 8.7, 10.65], [9.17, 3.63, 2.0], [4.65, 2.17, 0.17], [8.42, 5.74, 9.5], [5.56, 7.82, 8.16], [2.28, 0.56, 1.15], [2.79, 8.86, 8.08], [10.19, 2.87, 4.2], [2.17, 10.66, 6.54], [3.83, 7.31, 10.6], [0.48, 0.73, 3.41], [5.01, 2.11, 5.3], [4.66, 0.49, 7.64], [5.66, 5.24, 9.44], [0.12, 7.56, 8.67], [2.02, 9.03, 4.16], [6.8, 5.95, 7.15], [2.43, 3.24, 5.27], [8.59, 0.39, 4.6], [7.13, 0.07, 7.08], [4.0, 10.46, 2.48], [6.79, 7.79, 2.87], [3.92, 10.26, 9.95], [0.98, 5.59, 4.86], [9.61, 1.75, 8.1], [8.71, 3.14, 10.01], [5.49, 10.14, 4.53], [4.17, 7.83, 2.79], [1.66, 5.8, 9.59], [8.08, 5.38, 4.35], [0.05, 1.61, 0.42], [1.15, 3.71, 2.19]], "Ti": [[6.7, 5.83, 3.19], [7.74, 6.62, 5.72], [0.02, 7.26, 4.96], [9.66, 10.26, 3.18], [10.35, 5.89, 9.31], [4.89, 6.67, 6.71], [8.35, 9.93, 5.95], [10.5, 2.42, 2.45], [2.16, 10.44, 2.96], [0.48, 7.81, 1.36], [7.88, 7.79, 1.26], [4.02, 3.8, 4.47], [1.05, 10.64, 10.68], [3.82, 6.53, 1.52], [7.35, 0.39, 1.41], [4.9, 3.54, 9.53], [9.78, 8.99, 8.51], [3.04, 10.66, 8.25], [4.74, 0.91, 3.81], [2.52, 7.47, 9.4], [2.48, 8.91, 5.95], [5.39, 8.36, 4.05], [4.21, 0.43, 0.68], [1.41, 5.36, 3.1], [6.75, 6.6, 9.09], [5.11, 3.71, 1.71], [9.42, 1.4, 9.86], [8.49, 4.45, 0.58], [6.0, 1.62, 6.85]]}}, "density": {"method": "The volume that VASP's r²SCAN+rVV10 gave after the learned potential's quench.", "known_error": "It was 4% from the measured density (root mean square) in 45 oxide glasses and dense films.", "g_per_cm3": 4.96}, "thermal_conductivity": {"method": "Calculated by the harmonic theory of Allen and Feldman, in r²SCAN+rVV10 without spin, by our plane-wave PAW DFT code. That relaxed the cell's atoms again at its volume, to 0.003 eV/Å, and found its force constants by perturbation theory, at 500 eV and Γ. They were interpolated to 4×4×4 wavevectors, with the long-ranged forces of the Born charges. A mode's diffusivity sums its couplings to the others by the heat flux, and we gave that sum's delta function a Gaussian's standard deviation of 1.1 meV, which is four spacings of the lower half of the modes. The modes have Bose–Einstein statistics, and the structure is frozen at every temperature. Anharmonicity, the long free paths of sound waves, any electrons' heat and a film's interfaces are left out.", "known_error": "It usually reads low, and it failed its check on films. For about 55 bulk oxide glasses at room temperature, it gave a median 0.8 of the measured value, and 0.65 to 1.1 for eight in ten. About a quarter of those were measured as diffusivities, which we multiplied by our own heat capacities. For 19 oxide and nitride films the median was 0.8 too, but that range was 0.5 to 1.6, and it predicted the changes between one laboratory's films no better than assuming none. In–Zn and In–Ga–Zn oxides read 0.45 to 0.75, and no oxide of Hf or Zr could be checked. Other temperatures are nearly unchecked, and the cold values can be much lower still, as Si₃N₄'s was at 100 K.", "at_300_k_w_per_m_k": 1.04, "along_x_y_and_z_at_300_k_w_per_m_k": [1.06, 1.04, 1.03], "by_temperature_w_per_m_k": {"100 K": 0.475, "150 K": 0.693, "200 K": 0.851, "250 K": 0.964, "300 K": 1.04, "400 K": 1.15, "500 K": 1.2, "600 K": 1.24}}, "dielectric_response": {"method": "Perturbation theory in r²SCAN+rVV10 by our DFT code, on a shifted 2×2×2 mesh, with the ions' part from the harmonic modes at Γ. One soft mode can dominate that part in a cell.", "known_error": "These weren't themselves checked against measurements. In 356 oxide cells both constants were a median 2% above those of a method in VASP, whose static constant erred by about 25% against measured oxides. That one was 1.6 to 1.8 times too high for five of nine films with much La or Zr, and only 0.4 to 0.6 of the four highest measured constants, those of Nb₂O₅, SrTa₂O₆, LaLuO₃ and a bismuth borate.", "electronic_dielectric_constant": 5.58, "static_dielectric_constant": 42.0, "mean_born_charges_e": {"Bi": 4.79, "O": -2.7, "Ti": 5.24}}, "run_times": ["r²SCAN+rVV10 relaxation, perturbation theory with a field and Allen–Feldman sums in our DFT code (102 atoms): 591 s on 16 vCPUs (AMD EPYC)."]}